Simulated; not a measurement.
{"formula": "V2Ni9Zn", "space_group": "P4/mmm", "property": "Bader charges", "method": {"name": "r²SCAN, with Bader's analysis of the density", "program": "our DFT code", "known_error": "In our tests on over 100 crystals, our DFT code's and VASP's mean charges of an element differed by 0.01 e in the median, and by about 0.3 e at most, in perchlorates, where our DFT code's match a calculation with all the electrons."}, "notes": ["Sites are numbered by element in the order of the structure's list, and are given only where an element's atoms differ by 0.05 e or more.", "A Bader charge is not an oxidation state: in a salt it's usually smaller, and in an alloy it also counts how the atoms share the space.", "Our own script averages the atoms' charges, and gives any maximum of the density on a bond between two like atoms of a non-metal or metalloid to those atoms.", "Electrons between the atoms, as in an electride, count as an atom's unless the density has a maximum there."], "values": {"mean_charges_e": {"V": 1.16, "Ni": -0.29, "Zn": 0.31}, "charges_of_unlike_sites_e": {"Ni1": -0.13, "Ni2": -0.37, "Ni3": -0.37, "Ni4": -0.26}, "mean_basin_volumes_Å3": {"V": 9.0, "Ni": 11.3, "Zn": 10.6}}, "structure": {"cell": {"a": 3.521, "c": 10.528}, "sites": [["V", "2g", 0, 0, 0.3278], ["Ni", "1c", 0.5, 0.5, 0], ["Ni", "2e", 0, 0.5, 0.5], ["Ni", "2h", 0.5, 0.5, 0.3362], ["Ni", "4i", 0, 0.5, 0.1719], ["Zn", "1a", 0, 0, 0]], "relaxed_in": "r²SCAN", "starting_structure": "a calculated one from the Alexandria database"}, "ground_state": {"method": "r²SCAN", "program": "our DFT code", "energy_above_hull_meV_per_atom": 4, "magnetic_order": "none"}, "run_times": {"this_property": ["Our DFT code, r²SCAN single point with Bader charges (12 atoms, 726 k-points): 45 s on 4 vCPUs (AMD EPYC)."]}}